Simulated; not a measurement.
{"formula": "GdFeO3", "space_group": "Pnma", "property": "how the gap and the moments change with volume and pressure", "method": {"name": "a calculation under pressure, starting from the crystal as relaxed in r²SCAN+D4", "program": "our DFT code", "run_in": "r²SCAN+D4", "as_run": ["Our DFT code calculated the response to pressure, in r²SCAN+D4."], "in_general": "The crystal is held at 2% less and more volume, or 1% if its gap is narrow, with its shape and atoms relaxed, in the ground state's own method and magnetic order. The gap is that method's own, and not a hybrid's. No slope counts where the two sides differ widely, as when another band edge or spin state takes over. Our DFT code or VASP gives each cell's forces, stress, moments and levels. Our DFT code relaxes the atoms, and our own scripts do so for VASP, whose stress they correct for its cutoff. They also choose the cells and take differences."}, "notes": ["Our DFT code calculated the response to pressure, in r²SCAN+D4.", "These calculations were built for searches that have targets. A number that is said to meet or count for no target, or not to be judged, is one that we don't rely on."], "caution": "Some of these results are doubtful; see the notes after them.", "structure": {"cell": {"a": 5.605, "b": 7.64, "c": 5.321}, "sites": [["Gd", "4c", 0.065, 0.25, 0.4831], ["Fe", "4a", 0, 0, 0], ["O", "4c", 0.4668, 0.25, 0.6026], ["O", "8d", 0.1984, 0.5532, 0.6965]], "relaxed_in": "r²SCAN+D4", "starting_structure": "a measured one from the Crystallography Open Database"}, "values": {"gap's_slope_with_the_logarithm_of_the_volume_in_eV": null, "gap's_slope_with_pressure_in_meV_per_GPa": null, "least_direct_gap's_slope_with_the_logarithm_of_the_volume_in_eV": null, "growth_of_the_moments_for_1%_more_volume_in_%": 0.08, "bulk_modulus_under_hydrostatic_pressure_in_GPa": 193}, "notes_on_the_results": {"notes": ["Under pressure: with 2% less and more volume (steps of 0.02 in ln V), and the shape and atoms relaxed, in the same magnetic order, the pressure changes by +4.03 and −3.70 GPa, which is a bulk modulus of 193 GPa. Each 1% of volume changes a by 0.31%, b by 0.36% and c by 0.32%.", "The r²SCAN+D4 gap changes by −40 meV when squeezed and by +30 meV when stretched. Those make no single slope. The squeezed side alone gives a dE/d ln V of 2.02 eV and the stretched side 1.52, and neither counts for a target.", "The least direct gap changes by −40 meV when squeezed and by +30 meV when stretched. Those make no single slope. The squeezed side alone gives a dE/d ln V of 2.02 eV and the stretched side 1.52, and neither counts for a target.", "The integral of the spin density's size, which is 2.26 μB per atom, changes by −0.16% when squeezed and by +0.15% when stretched, so d ln m/d ln V is 0.08."]}, "run_times": {"this_calculation": ["Our DFT code, r²SCAN+D4 relaxation in a fixed cell, 6 runs (20 atoms, 180 k-points, spin-polarised): from 1.8 min (2 steps) to 4.1 min (6 steps) on 16 vCPUs (AMD EPYC), summing to 18 min.", "Our DFT code, r²SCAN+D4 single point with band energies, 3 runs (20 atoms, 180 k-points, spin-polarised): from 76 s (bands at 76 k-points) to 2.9 min (bands at 80 k-points) on 16 vCPUs, summing to 5.8 min.", "Together these used 6.3 vCPU-hours."]}}